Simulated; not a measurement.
{"formula": "ScZrMnNi3", "space_group": "R3m", "property": "electric field gradients and quadrupole couplings", "method": {"name": "r²SCAN", "program": "our DFT code", "known_error": "In our tests on 74 crystals, none a known magnet or with a U, 83 quadrupole couplings lay typically 10% from the measured ones, but small ones can be far off, and in four salts with nearly degenerate d orbitals Fe's Mössbauer splittings were mostly 1.6 to 3 times too large."}, "notes": ["The gradients are for atoms at rest. Vzz is the tensor's principal value of largest size. A coupling is the size of eQVzz/h, for the isotope's tabulated quadrupole moment Q (Stone, IAEA, INDC(NDS)-0833, 2021).", "The gradient at Ni is less sure than the known error says. In our repeats of gradients over 0.3 × 10²¹ V/m² that passed our other checks, our DFT code's and VASP's sizes differed by over a quarter at 17 of 48 sites of Ni and 12 of 44 of Ir, against 4% of all others.", "The gradients are those of the magnetic state, whose order, uneven filling of the orbitals or slight distortion can give a site a gradient or an asymmetry that the structure's symmetry forbids. Where it makes a site's atoms differ, the largest is given. An NQR line leaves out the hyperfine field of that order, which would split it.", "The remaining notes are on the crystal's structure and ground state.", "r²SCAN can give a metal moments that are too large, or that the real one lacks, and can choose the wrong order."], "caution": "Some of these results are doubtful; see the notes after them.", "structure": {"cell": {"a": 4.979, "c": 11.944}, "sites": [["Sc", "3a", 0, 0, 0], ["Zr", "3a", 0, 0, 0.251], ["Mn", "3a", 0, 0, 0.6263], ["Ni", "9b", 0.1669, 0.8331, 0.4591]], "relaxed_in": "r²SCAN", "starting_structure": "a calculated one from the Materials Project"}, "values": {"sites": {"Sc": {"Vzz_1e21_V_per_m2": 0.64, "asymmetry": 0.0, "Vzz_axis": "along c (towards a neighbouring Zr)", "isotope": "45Sc", "quadrupole_coupling_size_MHz": 3.41, "highest_NQR_line_MHz": 0.73}, "Zr": {"Vzz_1e21_V_per_m2": 1.83, "asymmetry": 0.0, "isotope": "91Zr", "quadrupole_coupling_size_MHz": 7.79, "highest_NQR_line_MHz": 2.34}, "Mn": {"Vzz_1e21_V_per_m2": -3.37, "asymmetry": 0.0, "isotope": "55Mn", "quadrupole_coupling_size_MHz": 26.9, "highest_NQR_line_MHz": 8.08}, "Ni": {"Vzz_1e21_V_per_m2": -1.38, "asymmetry": 0.76, "isotope": "61Ni", "quadrupole_coupling_size_MHz": 5.4, "highest_NQR_line_MHz": 2.95}}}, "ground_state": {"method": "r²SCAN", "program": "our DFT code", "energy_above_hull_meV_per_atom": 17, "magnetic_order": "ferromagnetic"}, "notes_on_the_results": {"notes": ["At Zr, Mn and Ni, a coarser mesh of k-points may change the gradient by up to a quarter, or by 0.04 × 10²¹ V/m² where it is small."]}, "run_times": {"this_property": ["Our DFT code, r²SCAN single point with electric field gradients, 2 runs (6 atoms, spin-polarised): 50 s (13×13×13 k-mesh) and 98 s (17×17×17 k-mesh) on 16 vCPUs (AMD EPYC)."]}}